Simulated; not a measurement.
{"formula": "Ga2BiAs", "space_group": "I-42d", "property": "Bader charges", "method": {"name": "r²SCAN+rVV10, with Bader's analysis of the density", "program": "our DFT code", "known_error": "In our tests on over 100 crystals, our DFT code's and VASP's mean charges of an element differed by 0.01 e in the median, and by about 0.3 e at most, in perchlorates, where our DFT code's match a calculation with all the electrons."}, "notes": ["A Bader charge is not an oxidation state: in a salt it's usually smaller, and in an alloy it also counts how the atoms share the space.", "Our own script averages the atoms' charges, and gives any maximum of the density on a bond between two like atoms of a non-metal or metalloid to those atoms.", "Electrons between the atoms, as in an electride, count as an atom's unless the density has a maximum there.", "The values leave out spin–orbit coupling."], "caution": "The crystal's structure or ground state is in some doubt; see the notes after the results.", "values": {"mean_charges_e": {"Ga": 0.52, "Bi": -0.31, "As": -0.72}, "mean_basin_volumes_Å3": {"Ga": 19.6, "Bi": 37.6, "As": 29.7}}, "structure": {"cell": {"a": 5.99, "c": 11.867}, "sites": [["Ga", "8d", 0.2852, 0.25, 0.125], ["Bi", "4a", 0, 0, 0], ["As", "4b", 0, 0, 0.5]], "relaxed_in": "r²SCAN+rVV10", "starting_structure": "a calculated one from the Alexandria database"}, "ground_state": {"method": "r²SCAN+rVV10", "program": "our DFT code", "energy_above_hull_meV_per_atom": 33, "magnetic_order": "none"}, "notes_on_the_results": {"notes": ["The remaining notes are on the crystal's structure and ground state.", "The ground state's bands, in r²SCAN+rVV10, touch or overlap only slightly, and that functional can close a real gap."]}, "run_times": {"this_property": ["Our DFT code, r²SCAN+rVV10 single point with Bader charges (8 atoms, 200 k-points): 35 s on 4 vCPUs (Intel Xeon)."]}}